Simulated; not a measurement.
{"formula": "C4H16Fe3N4Se4", "space_group": "C2/c", "property": "band gap and magnetic moments under pressure", "method": {"name": "r²SCAN+rVV10, from cells of slightly less and more volume with the shape and atoms relaxed, at 0 K", "program": "dft", "known_error": "In our tests of r²SCAN on nine mostly stiff crystals without moments, the gap's dE/d ln V was on average 1.0 eV from the measured one and its dE/dP 7 meV per GPa, though a soft crystal's error per GPa can be many times that, and those tests say nothing of a magnet's slopes."}, "notes": ["The remaining notes are on the crystal's structure and ground state.", "Without a U, the gap in r²SCAN+rVV10 of a compound with moments on an open d shell can be several times too narrow.", "r²SCAN+rVV10 can choose the wrong magnetic order, or give one to a crystal that really has none."], "caution": "Some of these results are doubtful; see the notes after them.", "values": {"gap_slope_with_pressure_meV_per_GPa": -0.6, "gap_slope_with_log_volume_eV": 0.01, "least_direct_gap_slope_with_log_volume_eV": 0.01, "log_moment_slope_with_log_volume": 0.17, "hydrostatic_bulk_modulus_GPa": 21.9}, "structure": {"cell": {"a": 16.999, "b": 7.831, "c": 11.657, "beta": 121.47}, "sites": [["N", "8f", 0.1478, 0.0543, 0.953], ["N", "8f", 0.2428, 0.1332, 0.8235], ["H", "8f", 0.0677, 0.0751, 0.7437], ["H", "8f", 0.0812, 0.1386, 0.3024], ["H", "8f", 0.0933, 0.1032, 0.9567], ["H", "8f", 0.1748, 0.0864, 0.2014], ["H", "8f", 0.1734, 0.043, 0.5208], ["H", "8f", 0.2018, 0.2091, 0.7427], ["H", "8f", 0.1951, 0.378, 0.1694], ["H", "8f", 0.2485, 0.1231, 0.3769], ["Fe", "4c", 0.25, 0.25, 0], ["Fe", "8f", 0.0016, 0.4863, 0.6242], ["C", "8f", 0.116, 0.016, 0.3182], ["C", "8f", 0.1981, 0.035, 0.3014], ["Se", "8f", 0.0128, 0.2633, 0.498], ["Se", "8f", 0.1288, 0.4825, 0.8473]], "relaxed_in": "r²SCAN+rVV10", "starting_structure": "a measured one from the Crystallography Open Database"}, "ground_state": {"method": "r²SCAN+rVV10", "program": "dft", "energy_above_hull_meV_per_atom": 52, "band_gap_eV": 0.67, "magnetic_order": "antiferromagnetic"}, "notes_on_the_results": {"notes": ["With 2% less and more volume (steps of 0.02 in ln V), and the shape and atoms relaxed, in the same magnetic order, the pressure changes by +0.47 and −0.40 GPa, which is a bulk modulus of 21.9 GPa. Each 1% of volume changes a by 0.23%, b by 0.52% and c by 0.24%, and the angles too.", "The r²SCAN+rVV10 gap changes by 0 meV when squeezed and by +1 meV when stretched, so dE/d ln V is 0.01 eV and dE/dP is −0.6 meV per GPa.", "The gap stays direct, so the least direct gap has nearly the same slope.", "The integral of the spin density's size, which is 0.37 μB per atom, changes by −0.36% when squeezed and by +0.34% when stretched, so d ln m/d ln V is 0.17.", "A slope of under 1 eV in the volume is within the method's error, so even its sign is unsure."]}, "run_times": {"this_property": ["r²SCAN+rVV10 relaxation in a fixed cell, 7 runs (124 atoms, 36 k-points, spin-polarised): from 4.1 min (4 steps) to 13 min (6 steps) on 16 vCPUs (Intel Xeon), summing to 53 min.", "r²SCAN+rVV10 single point with band energies, 3 runs (124 atoms, 36 k-points, spin-polarised): from 4.1 min (bands at 33 k-points) to 8.0 min (bands at 32 k-points) on 16 vCPUs (Intel Xeon), summing to 16 min.", "Together these used 19 vCPU-hours."]}}